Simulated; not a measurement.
{"formula": "Mn3O4", "space_group": "I4_1/amd", "property": "the elastic constants, and the bulk, shear and Young's moduli", "method": {"name": "small strains, starting from the crystal as relaxed in BLYP", "program": "our DFT code", "run_in": "BLYP", "as_run": ["Our DFT code strained the relaxed crystal, in BLYP."], "by_quantity": ["bulk modulus: BLYP, Hill's mean"], "in_general": "The cell is strained slightly along each independent direction, its atoms are relaxed, and the elastic constants are read from the stresses, in the ground state's own method and magnetic order. The moduli are Hill's means for a dense polycrystal at 0 K. They say how a perfect crystal gives at first, and nothing of when it yields or breaks. Our DFT code, VASP or ABINIT gives the forces and stresses, and our own scripts fit the constants to them. Outside our DFT code they also relax the atoms, and they correct VASP's stress for its cutoff."}, "notes": ["Our DFT code strained the relaxed crystal, in BLYP."], "structure": {"origin_choice": 2, "cell": {"a": 5.796, "c": 9.785}, "sites": [["Mn", "4a", 0, 0.75, 0.125], ["Mn", "8d", 0, 0, 0.5], ["O", "16h", 0, 0.0268, 0.2525]], "relaxed_in": "BLYP", "starting_structure": "a measured one from the Crystallography Open Database"}, "values": {"bulk_modulus_in_GPa": 105, "shear_modulus_in_GPa": 45, "Young's_modulus_in_GPa": 119}, "notes_on_the_results": {"notes": ["Elastic constants in GPa (atoms relaxed under strains of about 1%, x along a and y in the plane of a and b, averaged over magnetic domains): C₁₁ = 244, C₁₂ = 73.9, C₁₃ = 72.5, C₃₃ = 105, C₄₄ = 45.8, C₆₆ = 29.3.", "A polycrystal, by Hill's mean: bulk modulus 105 GPa, shear modulus 45.4 GPa, Young's modulus 119 GPa, Poisson's ratio 0.31."]}, "run_times": {"this_calculation": ["Our DFT code, BLYP relaxation in a fixed cell for the elastic constants, 13 runs (28 atoms, 60 k-points, spin-polarised): from 65 s (2 steps) to 4.0 min (6 steps) on 16 vCPUs, summing to 40 min."]}}